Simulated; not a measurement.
{"formula": "Y4RhZn2Al", "space_group": "R-3m", "property": "plasma frequency and Fermi velocity", "method": {"name": "r²SCAN", "program": "The DFT code and BoltzTraP2 26.3.1", "known_error": "In our tests on 28 metals, its plasma frequencies missed the measured ones by 13% in the median and were mostly too high, most of all in the magnets Fe and FeSn, at 1.7 and 2.6 times the measured."}, "notes": ["BoltzTraP2 interpolated the bands from 132 irreducible k-points. The sums over the Fermi surface are at 300 K, without spin–orbit coupling. The plasma frequency is Drude's, unscreened. All electrons are taken to have one mean free path λ, which isn't calculated. Correlations that make electrons heavier are left out."], "values": {"plasma_frequency_eV": 3.5, "rms_fermi_velocity_1e5_m_per_s": 4.28, "resistivity_times_mean_free_path_1e-16_ohm_m2": 19.2, "lowest_plasma_frequency_eV": 3.13, "highest_plasma_frequency_eV": 3.67, "resistivity_times_mean_free_path_along_best_axis_1e-16_ohm_m2": 17.5, "resistivity_times_mean_free_path_along_worst_axis_1e-16_ohm_m2": 23.8}, "structure": {"cell": {"a": 5.004, "c": 24.413}, "sites": [["Y", "6c", 0, 0, 0.1193], ["Y", "6c", 0, 0, 0.3706], ["Rh", "3a", 0, 0, 0], ["Zn", "6c", 0, 0, 0.2439], ["Al", "3b", 0, 0, 0.5]], "relaxed_in": "r²SCAN", "starting_structure": "a calculated one from the Alexandria database"}, "ground_state": {"method": "r²SCAN", "program": "dft", "energy_above_hull_meV_per_atom": 28, "magnetic_order": "none"}, "notes_on_the_results": {"notes": ["The plasma frequency is 3.67 eV in the ab plane and 3.13 along c, with a root mean square of 3.50. On their own k-mesh, these sums have 0.57 states per eV and atom at the Fermi level.", "The resistivity times λ is 17.5 × 10⁻¹⁶ Ω m² in the ab plane and 23.8 along c, with a harmonic mean of 19.2."]}, "run_times": {"this_property": ["r²SCAN single point with band energies (8 atoms, 256 k-points, bands at 58 k-points): 15 s on 4 vCPUs (AMD EPYC).", "r²SCAN single point with band energies, 2 runs (8 atoms, 256 k-points): 9 s (bands at 132 k-points) and 10 s (bands at 320 k-points) on 16 vCPUs (AMD EPYC).", "BoltzTraP2, band interpolation and Boltzmann transport, 2 runs (8 atoms, 4 bands): 5 s (58 irreducible k-points) and 5 s (132 irreducible k-points) on 4 vCPUs (AMD EPYC).", "Together these used 6.7 vCPU-minutes."]}}